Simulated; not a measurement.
{"formula": "RbSn4S8", "space_group": "C2/m", "property": "phonon spectrum", "method": {"name": "harmonic phonons by finite displacements in r²SCAN+rVV10", "program": "The DFT code for the forces and phonopy 4.13 for the interpolation, with our own scripts for the force constants and sums", "known_error": "In our tests on crystals that r²SCAN makes metals without moments, the entropy at 298 K was typically 2% from the measured one and at worst 13% too low (13 crystals), the highest optical frequency at Γ, without any longitudinal shift, typically 4% and at worst 14% (14), and the zone's boundary wasn't tested."}, "notes": ["The force constants are from frozen waves at 6 distinct wavevectors, on a superlattice that is at least 14 Å across. The softest waves were calculated again with more k-points. One further wave was calculated apart, and the interpolation doesn't use it.", "The electrons are smeared by 0.15 eV, which weakens any anomaly that comes from the Fermi surface.", "The sums over the modes are given whether or not the crystal survives to each temperature, and leave out anharmonicity, thermal expansion and the electrons' part.", "The k-points can move a metal's low modes far: in our tests a denser mesh raised one by half in one metal, and made a large imaginary one real in another.", "An instability that the Fermi surface causes between the calculated wavevectors could be missed, as could a weak one to a uniform strain.", "The Debye temperature is that of a Debye spectrum with the same mean frequency, and can lie far from the usual one, which rests on the sound waves.", "Wavevectors q are in the reciprocal axes of the conventional cell.", "The values leave out spin–orbit coupling."], "caution": "Some of these results are doubtful; see the notes after them.", "structure": {"cell": {"a": 12.807, "b": 7.386, "c": 10.338, "beta": 127.7}, "sites": [["Rb", "2a", 0, 0, 0], ["Sn", "4h", 0, 0.2526, 0.5], ["Sn", "4i", 0.2538, 0, 0.506], ["S", "4i", -0.0032, 0, 0.3235], ["S", "4i", 0.4923, 0, 0.3168], ["S", "8j", 0.2443, 0.2481, 0.3195]], "relaxed_in": "r²SCAN+rVV10", "starting_structure": "a calculated one from the Alexandria database"}, "values": {"has_imaginary_modes": false, "highest_frequency_cm-1": 349, "optical_frequencies_at_gamma_cm-1": [46, 47, 73, 76, 78, 93, 94, 94, 96, 167, 168, 169, 191, 193, 196, 198, 201, 206, 206, 207, 209, 209, 228, 228, 229, 258, 258, 262, 264, 264, 264, 296, 296, 296, 306, 337], "frequencies_at_zone_boundary_cm-1": {"q = (0, 0, 1/2)": [16, 16, 33, 42, 45, 74, 75, 78, 91, 93, 94, 95, 167, 168, 169, 191, 193, 196, 198, 201, 206, 206, 207, 209, 209, 228, 228, 229, 258, 258, 262, 264, 264, 265, 296, 296, 296, 300, 349], "q = (1/2, 1/2, 0)": [29, 41, 45, 60, 66, 70, 72, 76, 92, 117, 117, 119, 120, 152, 153, 163, 163, 193, 199, 201, 202, 217, 219, 224, 228, 234, 234, 237, 241, 251, 251, 279, 280, 287, 288, 291, 295, 304, 313], "q = (1, 0, 0)": [29, 43, 49, 60, 66, 69, 73, 76, 86, 116, 116, 118, 125, 150, 153, 164, 165, 194, 198, 198, 203, 217, 220, 224, 226, 234, 235, 239, 240, 250, 252, 275, 282, 287, 289, 295, 295, 306, 309], "q = (1, 0, 1/2)": [37, 39, 50, 51, 66, 68, 74, 75, 93, 116, 116, 119, 121, 150, 153, 163, 166, 194, 198, 198, 203, 217, 220, 224, 226, 234, 235, 239, 239, 250, 252, 275, 282, 287, 288, 295, 295, 305, 308], "q = (1/2, 1/2, 1/2)": [37, 43, 50, 54, 66, 69, 73, 74, 89, 117, 118, 119, 121, 152, 153, 163, 164, 193, 200, 201, 202, 217, 219, 224, 228, 234, 234, 237, 241, 251, 251, 279, 280, 288, 288, 292, 298, 302, 309]}, "dispersion_cm-1": {"(ζ, 0, 0)": {"ζ = 0": [0, 0, 0, 46, 47, 73, 76, 78, 93, 94, 94, 96, 167, 168, 169, 191, 193, 196, 198, 201, 206, 206, 207, 209, 209, 228, 228, 229, 258, 258, 262, 264, 264, 264, 296, 296, 296, 306, 337], "ζ = 1/2*": [19, 40, 42, 43, 65, 72, 73, 78, 87, 93, 105, 106, 154, 161, 162, 179, 181, 193, 194, 200, 202, 213, 214, 215, 220, 229, 232, 232, 248, 255, 256, 266, 275, 279, 292, 293, 299, 303, 328], "ζ = 1": [29, 43, 49, 60, 66, 69, 73, 76, 86, 116, 116, 118, 125, 150, 153, 164, 165, 194, 198, 198, 203, 217, 220, 224, 226, 234, 235, 239, 240, 250, 252, 275, 282, 287, 289, 295, 295, 306, 309]}, "(0, ζ, 0)": {"ζ = 0": [0, 0, 0, 46, 47, 73, 76, 78, 93, 94, 94, 96, 167, 168, 169, 191, 193, 196, 198, 201, 206, 206, 207, 209, 209, 228, 228, 229, 258, 258, 262, 264, 264, 264, 296, 296, 296, 306, 337], "ζ = 1/2*": [31, 38, 41, 60, 65, 70, 78, 91, 91, 93, 104, 130, 138, 143, 153, 156, 186, 187, 197, 197, 207, 207, 222, 225, 233, 234, 235, 236, 243, 245, 250, 277, 282, 286, 287, 296, 298, 304, 306], "ζ = 1": [29, 43, 49, 60, 66, 69, 73, 76, 86, 116, 116, 118, 125, 150, 153, 164, 165, 194, 198, 198, 203, 217, 220, 224, 226, 234, 235, 239, 240, 250, 252, 275, 282, 287, 289, 295, 295, 306, 309]}, "(0, 0, ζ)": {"ζ = 0": [0, 0, 0, 46, 47, 73, 76, 78, 93, 94, 94, 96, 167, 168, 169, 191, 193, 196, 198, 201, 206, 206, 207, 209, 209, 228, 228, 229, 258, 258, 262, 264, 264, 264, 296, 296, 296, 306, 337], "ζ = 1/4*": [11, 11, 23, 45, 46, 73, 75, 78, 93, 94, 94, 94, 167, 168, 169, 191, 193, 196, 198, 201, 206, 206, 207, 209, 209, 228, 228, 229, 258, 258, 262, 264, 264, 265, 296, 296, 296, 302, 344], "ζ = 1/2": [16, 16, 33, 42, 45, 74, 75, 78, 91, 93, 94, 95, 167, 168, 169, 191, 193, 196, 198, 201, 206, 206, 207, 209, 209, 228, 228, 229, 258, 258, 262, 264, 264, 265, 296, 296, 296, 300, 349]}}, "density_of_states": {"bin_width_cm-1": 20, "percent_of_modes": [1, 3, 6, 9, 7, 3, 3, 6, 4, 9, 9, 12, 8, 5, 10, 4, 1, 0]}, "mean_frequency_cm-1": 182, "mean_frequency_by_element_cm-1": {"Rb": 61, "Sn": 130, "S": 224}, "debye_temperature_of_the_mean_frequency_K": 350, "widest_gap_cm-1": 0, "zero_point_energy_meV_per_atom": 33.9, "vibrational_free_energy_meV_per_atom": {"50 K": 33, "100 K": 29, "200 K": 10, "298 K": -20, "600 K": -153, "1000 K": -389}, "vibrational_entropy_J_per_K_mol_atoms": {"50 K": 4.5, "100 K": 11.8, "200 K": 24.4, "298 K": 33.3, "600 K": 50.0, "1000 K": 62.6}, "isochoric_heat_capacity_J_per_K_mol_atoms": {"50 K": 6.8, "100 K": 14.5, "200 K": 21.2, "298 K": 23.1, "600 K": 24.5, "1000 K": 24.8}, "isochoric_specific_heat_at_298_K_J_per_g_K": 0.368, "mean_on_site_force_constant_N_per_m": {"Rb": 23, "Sn": 158, "S": 102}, "rms_displacement_along_one_axis_at_298_K_Å": null, "rms_displacement_along_one_axis_at_0_K_Å": null, "rms_displacement_by_axis_at_298_K_Å": null}, "ground_state": {"method": "r²SCAN+rVV10", "program": "dft", "energy_above_hull_meV_per_atom": 24, "magnetic_order": "none"}, "notes_on_the_results": {"notes": ["No mode is imaginary at the wavevectors that were calculated. Between them the interpolation dips to 8i cm⁻¹ in a few modes, which is probably its own error. Calculated directly at q = (0, 1/4, 0), where it gave 6i, the lowest mode is 15 cm⁻¹. At its other dips, calculated directly, the lowest mode is 11 cm⁻¹ at q = (1/3, 0, −1/6).", "The zone's boundary is listed only where a wave doubles the cell. The softest mode there has 66% of its kinetic energy on Sn and 34% on S, and moves the atoms mostly along a.", "The spectrum has no gap wider than 6 cm⁻¹.", "The displacements are unsettled and may be far off, and the sums at 50 to 200 K are less sure than the rest, since they rest on the longest waves, which the interpolation makes too soft.", "The dispersion's lines are in the reciprocal axes of the conventional cell, and run from Γ up to the wave that doubles the primitive cell. A point with * is interpolated, which is least sure for the lowest branches, and can make a real mode imaginary. Here the interpolation may well make the lowest modes too soft.", "The remaining notes are on the crystal's structure and ground state.", "The ground state's Fermi level lies about 0.4 eV above a gap of about 1.8 eV, with 1 electron between them for every 13 atoms."]}, "run_times": {"this_property": ["r²SCAN+rVV10 single point, 177 runs: from 16 s (13 atoms, 128 k-points) to 5.4 min (104 atoms, 16 k-points) on 16 vCPUs, summing to 3.9 h.", "phonopy, phonon spectrum and thermal properties from given force constants (13 atoms): 2 s on 4 vCPUs (AMD EPYC).", "phonopy, phonon density of states from given force constants (13 atoms): 2 s on 4 vCPUs (AMD EPYC).", "phonopy, phonon dispersion from given force constants (13 atoms): 2 s on 4 vCPUs (AMD EPYC).", "Together these used 63 vCPU-hours."]}}